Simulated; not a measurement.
{"formula": "Ag6AlF12", "space_group": "R-3", "property": "lattice thermal conductivity", "of": {"temperature_K": 600}, "method": {"name": "the phonons' Boltzmann equation with three-phonon, four-phonon and isotope scattering but none by electrons or spins, and wave-like tunnelling between branches, on forces from r²SCAN", "program": "The DFT code, phono3py 4.13 and FourPhonon 1.3, with our own scripts for the force constants", "known_error": "In our tests near 300 K, some in PBEsol, crystals that were too anharmonic for this method or had imaginary modes came out at 0.3 to 4 times the measured value."}, "notes": ["The crystal is taken as perfectly ordered, and any mixing of its elements on one kind of site, as in a solid solution, would usually lower the conductivity, and greatly if their masses differ widely.", "An element's sites are numbered in the order in which the structure lists them.", "The supercells' electrons are smeared by 0.2 eV, which weakens any anomaly that comes from the Fermi surface.", "Wavevectors q are in the reciprocal axes of the conventional cell.", "The remaining notes are on the crystal's structure and ground state.", "Without a U, r²SCAN can turn an insulating oxide or halide with moments into a metal.", "r²SCAN can give a metal moments that are too large, or that the real one lacks, and can choose the wrong order."], "caution": "Some of these results are doubtful; see the notes after them.", "structure": {"cell": {"a": 9.65, "c": 9.801}, "sites": [["Ag", "18f", 0.0482, 0.2598, 0.6595], ["Al", "3a", 0, 0, 0], ["F", "18f", 0.0328, 0.2224, 0.3948], ["F", "18f", 0.0678, 0.1792, 0.8971]], "relaxed_in": "r²SCAN", "starting_structure": "a calculated one from the Alexandria database"}, "values": {"conductivity_W_per_m_K": null}, "ground_state": {"method": "r²SCAN", "program": "dft", "energy_above_hull_meV_per_atom": 10, "magnetic_order": "ferromagnetic", "kind_of_order_is_decided_in_this_method": false}, "notes_on_the_results": {"notes": ["The conductivity isn't settled, since in displacements as large as thermal motion's at 600 K the cubic forces are 35.4% of the harmonic ones, and we trust force constants of the lattice at rest only up to 30%. The fitted force constants give no imaginary phonon.", "Its phonons' widths are on average 51.7% of their frequencies, counting none as over 100%, where we trust this perturbation theory only up to 8%. Without four-phonon scattering, whose calculated rates are unsure once they are so high, the mean width would be 26.8%. The solution itself came to 0.65 W/(m K), as a mean over directions. That and the figures below may be far off, and count as no values. In our tests, crystals that were too anharmonic mostly came out at 0.4 to 0.9 times their measured conductivities, but CuI at 4 times. The force constants were fitted to the forces in 68 randomly displaced supercells, without the long-range forces of Born charges, which need a gap.", "By direction, the solution came to 0.76 W/(m K) in the plane of a and b, and 0.44 along c.", "The forces are those of the ferromagnetic state that was calculated, at 0 K. Heat that the spins carry is left out, and so is their scattering of phonons. That scattering would lower the lattice's part, above all where the spins are disordered. In r²SCAN the crystal has no gap, or one of under 0.1 eV. Heat that electrons carry, which is most of a good metal's, is left out, and so is their scattering of phonons. In our test, InAs, InSb and black phosphorus, whose calculated gaps are under 0.1 eV, came within 13% of their measured conductivities. Cu, TiC and θ-TaN came within 15% of the lattice's part in published calculations that have that scattering, but W was 4 times as high. Al was about 2 to 3.5 times as high as published even without it. TiN, HfN, TaC and NbC, which were checked for their high values, were 4 to 9 times as high as published lattice parts.", "The heat capacity is 2.90 MJ/(m³ K). In displacements as large as classical thermal motion's, the cubic forces are 35% of the harmonic ones. The strongest bonds set that figure, which says little of a loosely held atom. Over all the modes, most of which carry little heat, the phonons' widths are on average 51.7% of their frequencies, and would be 26.8% without four-phonon scattering. Four-phonon collisions make 44% of the scattering of those that carry the heat.", "Half of the heat is carried by phonons below 34 cm⁻¹, and nine tenths below 207, in a spectrum that reaches 570 and whose widest gap runs from 394 to 527. Half is carried by free paths of over 1.00 nm, in modes that hold 0.74% of the heat capacity. Half is carried by phonons that are faster than 1.3 km/s, and half by those that live longer than 0.51 ps. These medians follow whichever modes still carry the heat, so more scattering can raise them.", "By frequency, in steps of 50 cm⁻¹ from zero, the shares of the heat are 67, 12, 6, 3, 4, 1 and 3%, with 4% above 350. By branch, counted from the lowest at each wavevector, the first 6 carry 27, 25, 14, 2, 1 and 1%, and the other 51 together 31%.", "These are the 8 modes with the largest shares of the heat on this mesh of 375 wavevectors, each with its number of equivalent wavevectors, its frequency, speed and lifetime, and their joint share: branch 1 at q = (1/5, 0, 0), ×6, 10 cm⁻¹, 1.3 km/s, 5.8 ps, 5.6%; branch 2 at q = (1/5, 0, 0), ×6, 14 cm⁻¹, 1.7 km/s, 2.9 ps, 4.9%; branch 3 at q = (1/5, 0, 0), ×6, 34 cm⁻¹, 4.0 km/s, 0.53 ps, 4.8%; branch 3 at q = (0, 0, 1/5), ×2, 24 cm⁻¹, 3.4 km/s, 1.7 ps, 3.4%; branch 1 at q = (1/5, 0, 1/5), ×6, 16 cm⁻¹, 1.5 km/s, 2.8 ps, 3.0%; branch 1 at q = (0, 0, 1/5), ×2, 9 cm⁻¹, 1.3 km/s, 9.1 ps, 2.8%; branch 2 at q = (0, 0, 1/5), ×2, 9 cm⁻¹, 1.3 km/s, 9.1 ps, 2.8%; branch 3 at q = (1/5, 0, 1/5), ×6, 39 cm⁻¹, 3.4 km/s, 0.41 ps, 2.3%. The modes nearest Γ also stand for the longer waves that the mesh misses, so their shares, and those of the lowest frequencies, depend on the mesh. The four-phonon rates are sampled at random, so the lifetime and share of a mode that is scattered mostly that way can be far off.", "It would be 14% higher without four-phonon scattering, the same with one isotope of each element, and the same by relaxation times, which treat every collision as resisting the flow. Tunnelling between modes gives 87% of it, or 0.57 W/(m K), which is left out of the shares of the heat above. In grains of 100 nm, whose walls scatter every phonon, it is 0.65 W/(m K), or 100% as much. That includes 0.57 W/(m K) of tunnelling, which was calculated again with the walls' scattering added to the modes' widths. Of the heat in those grains, tunnelling aside, half is carried below 34 cm⁻¹ and nine tenths below 212, and the lowest three branches carry 65%. With tunnelling, the conductivity within such a grain is 0.76 W/(m K) along a, 0.76 along b and 0.43 along c. Tunnelling isn't calculated again for the mean values without four-phonon scattering and with one isotope of each element, but is held at 0.57 W/(m K).", "By the fitted force constants, the lowest optical mode at Γ is 59 cm⁻¹, moving the atoms mostly perpendicular to c, with 79% of its kinetic energy on F (77% on F2) and 21% on Ag; and the lowest mode of the waves that double the cell, at q = (1/2, 0, 1/2), is 35 cm⁻¹, moving the atoms mostly perpendicular to c, with 69% of its kinetic energy on Ag and 27% on F (17% on F2). Under 40 cm⁻¹ the fit can be off by tens of cm⁻¹, and can hide a weak instability. A mode can be low because its atoms are heavy, so these shares needn't show which atom is held most loosely.", "At 600 K its phonons are strongly damped. Heat then also shifts their frequencies, which is left out, and can change the value by a third or more.", "A separate calculation of its harmonic spectrum, by frozen waves, found no imaginary mode at its own wavevectors.", "The remaining notes are on the crystal's structure and ground state.", "The magnetic order is undecided, since the lowest states are too close to rank with confidence."]}, "run_times": {"this_property": ["Drawing of randomly displaced supercells: 2 s on 4 vCPUs (AMD EPYC).", "r²SCAN single point, 78 runs (spin-polarised): from 45 s (57 atoms, 24 k-points) to 3.2 min (95 atoms, 24 k-points) on 16 vCPUs (AMD EPYC), summing to 2.1 h.", "phono3py and FourPhonon, phonon Boltzmann transport with three-phonon scattering and randomly sampled four-phonon processes, after a fit of force constants to given forces (19 atoms, 375 three-phonon q-points): 3.7 min on 16 vCPUs (Intel Xeon).", "Together these used 34 vCPU-hours."]}}